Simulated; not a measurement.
{"series": "The ions of RuFₙ(NH2), in the gas", "what_changes": "the number of F ligands, n", "about": "These values are gathered from the members' own records, and the series may have further members that aren't given here. A pair of members is compared in the methods that have both. The methods disagree on it if two put it in opposite orders, each by more than any stated margin, and it's otherwise too close to tell if one is within that margin. Signs are counted likewise. A percentage is null where the mean size is within the margin. Agreement between methods doesn't show that they're right.", "quantities": [{"quantity": "the vertical ionisation energy, in eV", "methods_and_checks": ["Single points in PySCF, in a triple-zeta basis with diffuse functions (quadruple zeta for CCSD(T)), on ωB97X-D3(BJ) structures, with a shared spin–orbit shift and, unless the value is vertical, zero-point energy. A member may never have been made. The check that follows covers only the members that are marked as within it. On 24 measured vertical ionisation energies of transition metals' compounds (d⁰ and d¹⁰ halides and oxides, metallocenes and two carbonyls), ωB97M-V is off by a mean of 0.22 eV (2.3%), which passes the limit of 5% that was set beforehand, as do its trends."], "members": [{"member": "Ru(NH2)", "ωB97M-V": 7.29, "PBE0-D3(BJ)": 7.24, "r²SCAN-D4": 7.24, "B2GP-PLYP-D3(BJ)": 7.24, "CCSD(T)": 7.26}, {"member": "RuF(NH2)", "note": "In ωB97M-V, RuF(NH2)⁺ at the neutral's structure is a mixture of spins (⟨S²⟩ is 4.27, against 3.75 for a pure quartet), and no energy is corrected for that.", "ωB97M-V": 8.87, "PBE0-D3(BJ)": 8.81, "r²SCAN-D4": 8.66, "B2GP-PLYP-D3(BJ)": 8.99, "CCSD(T)": 8.89}, {"member": "RuF2(NH2)", "note": "The methods disagree on the spin of RuF2(NH2): the quartet is lower in PBE0-D3(BJ) and r²SCAN-D4, by up to 0.06 eV. The relaxed RuF2(NH2) is taken as the doublet in every method. In the reference determinant of CCSD(T), RuF2(NH2)⁺ at the neutral's structure is a mixture of spins (⟨S²⟩ is 2.17, against 2.00 for a pure triplet), which makes CCSD(T) and B2GP-PLYP-D3(BJ) less sure.", "ωB97M-V": 9.21, "PBE0-D3(BJ)": 8.98, "r²SCAN-D4": 8.67, "B2GP-PLYP-D3(BJ)": 9.34, "CCSD(T)": 9.04}, {"member": "RuF3(NH2)", "note": "In ωB97M-V, RuF3(NH2)⁺ at the neutral's structure is a mixture of spins (⟨S²⟩ is 4.41, against 3.75 for a pure quartet), and no energy is corrected for that. The singlet of RuF3(NH2) lies too close to its quintet to be sure of its spin. Its own record has more doubts.", "ωB97M-V": 10.44, "PBE0-D3(BJ)": 10.31, "r²SCAN-D4": 10.03, "B2GP-PLYP-D3(BJ)": 10.4, "CCSD(T)": 10.41}], "agreement": {"margin": 0.05, "all methods": {"on_each_member's_sign": {"agree": 4, "disagree": 0}, "on_each_pair's_order": {"agree": 5, "disagree": 0, "too_close_to_tell": 1}}, "PBE0-D3(BJ) against ωB97M-V": {"on_each_member's_sign": {"agree": 4, "disagree": 0}, "on_each_pair's_order": {"agree": 6, "disagree": 0}, "mean_difference": -0.117, "mean_absolute_difference_as_percent_of_the_mean_size": 1.3, "mean_absolute_difference_in_changes_between_members_as_percent_of_their_mean_size": 6.2}, "r²SCAN-D4 against ωB97M-V": {"on_each_member's_sign": {"agree": 4, "disagree": 0}, "on_each_pair's_order": {"agree": 5, "disagree": 0, "too_close_to_tell": 1}, "mean_difference": -0.302, "mean_absolute_difference_as_percent_of_the_mean_size": 3.4, "mean_absolute_difference_in_changes_between_members_as_percent_of_their_mean_size": 17.1}, "B2GP-PLYP-D3(BJ) against ωB97M-V": {"on_each_member's_sign": {"agree": 4, "disagree": 0}, "on_each_pair's_order": {"agree": 6, "disagree": 0}, "mean_difference": 0.04, "mean_absolute_difference_as_percent_of_the_mean_size": 0.9, "mean_absolute_difference_in_changes_between_members_as_percent_of_their_mean_size": 7.2}, "CCSD(T) against ωB97M-V": {"on_each_member's_sign": {"agree": 4, "disagree": 0}, "on_each_pair's_order": {"agree": 6, "disagree": 0}, "mean_difference": -0.0525, "mean_absolute_difference_as_percent_of_the_mean_size": 0.7, "mean_absolute_difference_in_changes_between_members_as_percent_of_their_mean_size": 5.8}}}, {"quantity": "the adiabatic ionisation energy, in eV", "methods_and_checks": ["Single points in PySCF, in a triple-zeta basis with diffuse functions (quadruple zeta for CCSD(T)), on ωB97X-D3(BJ) structures, with a shared spin–orbit shift and, unless the value is vertical, zero-point energy. A member may never have been made. Each ion has the lowest form that any start reached. Other isomers weren't searched for, and may lie lower. The check that follows covers only the members that are marked as within it. On 23 measured adiabatic ionisation energies of transition metals' compounds (small oxides, carbonyls, Cp compounds and three monofluorides), ωB97M-V is off by a mean of 0.22 eV (2.9%), which passes the limit of 5% that was set beforehand, as do its trends."], "members": [{"member": "Ru(NH2)", "ωB97M-V": 7.3, "PBE0-D3(BJ)": 7.25, "r²SCAN-D4": 7.26, "B2GP-PLYP-D3(BJ)": 7.25, "CCSD(T)": 7.27}, {"member": "RuF(NH2)", "note": "In the reference determinant of B2GP-PLYP-D3(BJ), RuF(NH2)⁺ is a mixture of spins (⟨S²⟩ is 4.07, against 3.75 for a pure quartet), which makes B2GP-PLYP-D3(BJ) less sure.", "ωB97M-V": 8.71, "PBE0-D3(BJ)": 8.62, "r²SCAN-D4": 8.46, "B2GP-PLYP-D3(BJ)": 8.88, "CCSD(T)": 8.68}, {"member": "RuF2(NH2)", "note": "The methods disagree on the spin of RuF2(NH2): the quartet is lower in PBE0-D3(BJ) and r²SCAN-D4, by up to 0.06 eV. The relaxed RuF2(NH2) is taken as the doublet in every method. In the reference determinant of CCSD(T), RuF2(NH2)⁺ is a mixture of spins (⟨S²⟩ is 2.16, against 2.00 for a pure triplet), which makes CCSD(T) and B2GP-PLYP-D3(BJ) less sure.", "ωB97M-V": 8.95, "PBE0-D3(BJ)": 8.71, "r²SCAN-D4": 8.45, "B2GP-PLYP-D3(BJ)": 9.09, "CCSD(T)": 8.81}, {"member": "RuF3(NH2)", "note": "The singlet of RuF3(NH2) lies too close to its quintet to be sure of its spin. The triplet of RuF3(NH2) lies too close to its quintet to be sure of its spin.", "ωB97M-V": 9.64, "PBE0-D3(BJ)": 9.64, "r²SCAN-D4": 9.44, "B2GP-PLYP-D3(BJ)": 9.33, "CCSD(T)": 9.63}], "agreement": {"margin": 0.05, "all methods": {"on_each_member's_sign": {"agree": 4, "disagree": 0}, "on_each_pair's_order": {"agree": 5, "disagree": 0, "too_close_to_tell": 1}}, "PBE0-D3(BJ) against ωB97M-V": {"on_each_member's_sign": {"agree": 4, "disagree": 0}, "on_each_pair's_order": {"agree": 6, "disagree": 0}, "mean_difference": -0.095, "mean_absolute_difference_as_percent_of_the_mean_size": 1.1, "mean_absolute_difference_in_changes_between_members_as_percent_of_their_mean_size": 10.5}, "r²SCAN-D4 against ωB97M-V": {"on_each_member's_sign": {"agree": 4, "disagree": 0}, "on_each_pair's_order": {"agree": 5, "disagree": 0, "too_close_to_tell": 1}, "mean_difference": -0.248, "mean_absolute_difference_as_percent_of_the_mean_size": 2.9, "mean_absolute_difference_in_changes_between_members_as_percent_of_their_mean_size": 19.7}, "B2GP-PLYP-D3(BJ) against ωB97M-V": {"on_each_member's_sign": {"agree": 4, "disagree": 0}, "on_each_pair's_order": {"agree": 6, "disagree": 0}, "mean_difference": -0.0125, "mean_absolute_difference_as_percent_of_the_mean_size": 1.9, "mean_absolute_difference_in_changes_between_members_as_percent_of_their_mean_size": 22.5}, "CCSD(T) against ωB97M-V": {"on_each_member's_sign": {"agree": 4, "disagree": 0}, "on_each_pair's_order": {"agree": 6, "disagree": 0}, "mean_difference": -0.0525, "mean_absolute_difference_as_percent_of_the_mean_size": 0.6, "mean_absolute_difference_in_changes_between_members_as_percent_of_their_mean_size": 5.4}}}, {"quantity": "the adiabatic electron affinity, in eV", "methods_and_checks": ["Single points in PySCF, in a triple-zeta basis with diffuse functions (quadruple zeta for CCSD(T)), on ωB97X-D3(BJ) structures, with a shared spin–orbit shift and, unless the value is vertical, zero-point energy. A member may never have been made. Each ion has the lowest form that any start reached. Other isomers weren't searched for, and may lie lower. The check that follows covers only the members that are marked as within it. On 36 measured adiabatic electron affinities of transition metals' compounds (mostly oxides and carbonyls, with only two halides), ωB97M-V is off by a mean of 0.20 eV (9.8%), which passes the limit of 12% that was set beforehand, as do its trends."], "members": [{"member": "Ru(NH2)", "note": "The methods disagree on the spin of Ru(NH2)⁻: the quintet is lower in B2GP-PLYP-D3(BJ), by up to 0.04 eV. The relaxed Ru(NH2)⁻ is taken as the triplet in every method. In ωB97M-V, Ru(NH2)⁻ is a mixture of spins (⟨S²⟩ is 2.43, against 2.00 for a pure triplet), and no energy is corrected for that.", "ωB97M-V": 0.73, "PBE0-D3(BJ)": 0.71, "r²SCAN-D4": 0.83, "B2GP-PLYP-D3(BJ)": 0.69, "CCSD(T)": 0.91}, {"member": "RuF(NH2)", "ωB97M-V": 1.61, "PBE0-D3(BJ)": 1.41, "r²SCAN-D4": 1.47, "B2GP-PLYP-D3(BJ)": 1.61, "CCSD(T)": 1.65}, {"member": "RuF2(NH2)", "note": "The methods disagree on the spin of RuF2(NH2): the quartet is lower in PBE0-D3(BJ) and r²SCAN-D4, by up to 0.06 eV. The relaxed RuF2(NH2) is taken as the doublet in every method.", "ωB97M-V": 2.01, "PBE0-D3(BJ)": 1.93, "r²SCAN-D4": 1.95, "B2GP-PLYP-D3(BJ)": 2.0, "CCSD(T)": 2.09}, {"member": "RuF3(NH2)", "note": "The singlet of RuF3(NH2) lies too close to its quintet to be sure of its spin. The triplet of RuF3(NH2) lies too close to its quintet to be sure of its spin.", "ωB97M-V": 3.61, "PBE0-D3(BJ)": 3.28, "r²SCAN-D4": 3.12, "B2GP-PLYP-D3(BJ)": 3.54, "CCSD(T)": 3.56}], "agreement": {"margin": 0.05, "all methods": {"on_each_member's_sign": {"agree": 4, "disagree": 0}, "on_each_pair's_order": {"agree": 6, "disagree": 0}}, "PBE0-D3(BJ) against ωB97M-V": {"on_each_member's_sign": {"agree": 4, "disagree": 0}, "on_each_pair's_order": {"agree": 6, "disagree": 0}, "mean_difference": -0.158, "mean_absolute_difference_as_percent_of_the_mean_size": 7.9, "mean_absolute_difference_in_changes_between_members_as_percent_of_their_mean_size": 11.6}, "r²SCAN-D4 against ωB97M-V": {"on_each_member's_sign": {"agree": 4, "disagree": 0}, "on_each_pair's_order": {"agree": 6, "disagree": 0}, "mean_difference": -0.147, "mean_absolute_difference_as_percent_of_the_mean_size": 9.9, "mean_absolute_difference_in_changes_between_members_as_percent_of_their_mean_size": 20.5}, "B2GP-PLYP-D3(BJ) against ωB97M-V": {"on_each_member's_sign": {"agree": 4, "disagree": 0}, "on_each_pair's_order": {"agree": 6, "disagree": 0}, "mean_difference": -0.03, "mean_absolute_difference_as_percent_of_the_mean_size": 1.5, "mean_absolute_difference_in_changes_between_members_as_percent_of_their_mean_size": 2.7}, "CCSD(T) against ωB97M-V": {"on_each_member's_sign": {"agree": 4, "disagree": 0}, "on_each_pair's_order": {"agree": 6, "disagree": 0}, "mean_difference": 0.0625, "mean_absolute_difference_as_percent_of_the_mean_size": 4.4, "mean_absolute_difference_in_changes_between_members_as_percent_of_their_mean_size": 8.1}}}, {"quantity": "the peak of the total cross section for ionisation by electrons, in Å²", "methods_and_checks": ["The binary-encounter-Bethe (BEB) model, on PySCF's Hartree–Fock orbitals with its threshold moved to DFT's ionisation energy, or on G₀W₀'s levels from ωB97X-D3(BJ). Both have core potentials beyond Ne. On 1 measured peak cross section of a transition metal's compound, BEB on Hartree–Fock's levels is off by 0.30 Å² (2.0%), but that is too few to judge."], "members": [{"member": "Ru(NH2)", "BEB on Hartree–Fock's levels": 9.9, "BEB on G₀W₀'s levels": 11.6}, {"member": "RuF(NH2)", "BEB on Hartree–Fock's levels": 8.21, "BEB on G₀W₀'s levels": 10.0}, {"member": "RuF2(NH2)", "note": "The methods disagree on the spin of RuF2(NH2): the quartet is lower in PBE0-D3(BJ) and r²SCAN-D4, by up to 0.06 eV. The relaxed RuF2(NH2) is taken as the doublet in every method.", "BEB on Hartree–Fock's levels": 8.68, "BEB on G₀W₀'s levels": 10.9}, {"member": "RuF3(NH2)", "note": "The singlet of RuF3(NH2) lies too close to its quintet to be sure of its spin. The triplet of RuF3(NH2) lies too close to its quintet to be sure of its spin.", "BEB on Hartree–Fock's levels": 9.28, "BEB on G₀W₀'s levels": 11.3}], "agreement": {"BEB on G₀W₀'s levels against BEB on Hartree–Fock's levels": {"on_each_member's_sign": {"agree": 4, "disagree": 0}, "on_each_pair's_order": {"agree": 6, "disagree": 0}, "mean_difference": 1.93, "mean_absolute_difference_as_percent_of_the_mean_size": 21.4, "mean_absolute_difference_in_changes_between_members_as_percent_of_their_mean_size": 31.6}}}, {"quantity": "the mean static electronic polarisability, in Å³", "methods_and_checks": ["ωB97M-V without its VV10 term, in PySCF, with all electrons in x2c-TZVPPall and diffuse functions. The polarisability is the electronic part alone, from the dipole in small static fields. The check that follows covers only the members that are marked as within it. On 16 measured polarisabilities (of hydrides, halides, three metallocenes and OsO4), ωB97M-V is off by a mean of 0.31 Å³ (3.6%), which passes the limit of 6% that was set beforehand, as do its trends."], "members": [{"member": "Ru(NH2)", "ωB97M-V": 8.2}, {"member": "RuF(NH2)", "ωB97M-V": 7.04}, {"member": "RuF2(NH2)", "note": "The methods disagree on the spin of RuF2(NH2): the quartet is lower in PBE0-D3(BJ) and r²SCAN-D4, by up to 0.06 eV. The relaxed RuF2(NH2) is taken as the doublet in every method.", "ωB97M-V": 6.7}, {"member": "RuF3(NH2)", "note": "The singlet of RuF3(NH2) lies too close to its quintet to be sure of its spin. The triplet of RuF3(NH2) lies too close to its quintet to be sure of its spin.", "ωB97M-V": 8.26}]}]}